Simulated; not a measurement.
{"formula": "Ti3Rh4Au", "space_group": "P4/mmm", "property": "Bader charges", "method": {"name": "r²SCAN, with Bader's analysis of the density", "program": "our DFT code", "known_error": "In our tests on over 100 crystals, our DFT code's and VASP's mean charges of an element differed by 0.01 e in the median, and by about 0.3 e at most, in perchlorates, where our DFT code's match a calculation with all the electrons."}, "notes": ["A Bader charge is not an oxidation state: in a salt it's usually smaller, and in an alloy it also counts how the atoms share the space.", "Our own script averages the atoms' charges, and gives any maximum of the density on a bond between two like atoms of a non-metal or metalloid to those atoms.", "Electrons between the atoms, as in an electride, count as an atom's unless the density has a maximum there.", "The values leave out spin–orbit coupling."], "values": {"mean_charges_e": {"Ti": 1.53, "Rh": -0.97, "Au": -0.7}, "mean_basin_volumes_Å3": {"Ti": 9.2, "Rh": 18.1, "Au": 19.2}}, "structure": {"cell": {"a": 4.226, "c": 6.68}, "sites": [["Ti", "1a", 0, 0, 0], ["Ti", "1b", 0, 0, 0.5], ["Ti", "1c", 0.5, 0.5, 0], ["Rh", "4i", 0, 0.5, 0.2253], ["Au", "1d", 0.5, 0.5, 0.5]], "relaxed_in": "r²SCAN", "starting_structure": "a calculated one from the Alexandria database"}, "ground_state": {"method": "r²SCAN", "program": "our DFT code", "energy_above_hull_meV_per_atom": 59, "magnetic_order": "none"}, "notes_on_the_results": {"notes": ["The remaining notes are on the crystal's structure and ground state.", "Another structure of this formula, one built by analogy with a form of LiTi₃Rh₄, in space group R-3m, lies 38 meV per atom below the crystal."]}, "run_times": {"this_property": ["Our DFT code, r²SCAN single point with Bader charges (8 atoms, 720 k-points): 20 s on 4 vCPUs (AMD EPYC)."]}}